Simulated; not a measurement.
{"formula": "Cs2RbAlCl6", "space_group": "Fm-3m", "property": "band gap", "method": {"name": "HSE06, without phonons or spin–orbit coupling, but for the values that name the coupling", "program": "dft"}, "structure": {"cell": {"a": 10.733}, "sites": [["Cs", "8c", 0.25, 0.25, 0.25], ["Rb", "4a", 0, 0, 0], ["Al", "4b", 0.5, 0.5, 0.5], ["Cl", "24e", 0.2833, 0, 0]], "relaxed_in": "r²SCAN+rVV10", "starting_structure": "a calculated one from the Open Quantum Materials Database"}, "values": {"band_gap_eV": 6.22, "gap_type": "direct", "valence_top_at": "Γ", "conduction_bottom_at": "Γ", "least_direct_gap_eV": 6.22, "band_gap_with_spin_orbit_eV": 6.2}, "ground_state": {"method": "r²SCAN+rVV10", "program": "dft", "energy_above_hull_meV_per_atom": 15, "band_gap_eV": 5.52, "magnetic_order": "none"}, "notes_on_the_results": {"notes": ["The gap with spin–orbit coupling is HSE06's, less the 0.02 eV that the coupling takes from the gap in r²SCAN on this structure."], "on_the_method": {"known_error": "In our tests on 19 halides to which it gave over 6 eV, HSE06 was 2 eV narrower than the measured gap on average."}}, "run_times": {"this_property": ["HSE06 single point with band energies (10 atoms, 16 k-points, bands at 2 k-points): 10 s on 16 vCPUs (Intel Xeon).", "r²SCAN single point, 2 runs (10 atoms): 5 s (3×3×3 k-mesh) and 9 s (5×5×5 k-mesh) on 4 vCPUs (Intel Xeon).", "r²SCAN single point with band energies, 2 runs (10 atoms, 3×3×3 k-mesh): 6 s (bands at 2 k-points) and 11 s (bands at 20 k-points) on 4 vCPUs (Intel Xeon).", "r²SCAN+SOC single point with band energies (10 atoms, 3×3×3 k-mesh, with a search for the band edges over many further k-points): 4 s on 16 vCPUs (AMD EPYC).", "Together these used 5.8 vCPU-minutes.", "Of these, the runs added for a study of the band edges with spin–orbit coupling (methods run: r²SCAN, r²SCAN+SOC) used 3.1 vCPU-minutes.", "A calculation may also rest on runs that weren't added for it."]}}